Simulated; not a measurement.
{"material": "amorphous Hf₅₆Al₃₅La₉ oxide", "family": "amorphous high-κ oxides", "design": {"base": "Hf", "second": "Al", "second_percent": 35, "third": "La", "third_percent": 9, "fourth": null, "fourth_percent": 0, "nitrogen": 0}, "nominal_atomic_percent": {"Al": 12.59, "Hf": 20.14, "La": 3.24, "O": 64.03}, "method": "One cell of this glass, which learned potentials quenched from the melt and DFT then relaxed. One cell's values scatter about the glass's. Springs kept the hot anions from pairing. So fast a quench leaves more disorder than a real glass has, and the composition may really crystallise or unmix. VASP then calculated the cells in r²SCAN+rVV10 at one k-point, without spin. A cell counts as relaxed if no force is over 0.15 eV/Å. A learned potential proposes how the ions follow a strain or a field, and directions in which it slides are pinned. That can leave one cell's modulus a fifth too high. The moduli are Voigt's averages, an upper bound. Neighbours are counted within 1.32 times the cation's usual distance to its three nearest anions, and their means are over the cations. The mean bond length averages each kind of bond's median. The formation energy is from the elements' crystals and molecules, whose runs had their own cutoff and k-meshes, with no correction. The electrons' responses are plain r²SCAN's. The spectrum is of independent electrons on a finer mesh, with the empty bands raised by HSE06's shift. Tauc's line is fitted where α is 30,000 to 200,000 per cm, and no gap is given where it ends well below the cells' lowest transitions. The index is at 633 nm, from ε∞ in a finite field, with that spectrum's dispersion.", "check_against_measurements": {"summary": "Against measurements on dense films and bulk glasses of oxides and oxynitrides, this method's mean error, and its root-mean-square error in a change, were: density 1% low and 5% (45 cases); Young's modulus 18% low and 21% (29 cases); index 1% high and 3% (34 cases); dielectric constant κ 3% low and 37% (76 cases); Tauc gap 13% low and 23% (31 cases, and 1 with no value). Over amorphous materials of all sorts, they were 1% high and 2% for 50 bond lengths, and 1% high and 13% for 53 coordination numbers. No formation energy or thermal conductivity was compared.", "properties": {"density": {"bar": "met", "least_change_taken_as_resolved": "12%"}, "Young's modulus": {"bar": "missed, with an error in a change of 21% (23% among films), against a bar of 11% and 64% for predicting no change", "least_change_taken_as_resolved": "26%"}, "refractive index": {"bar": "missed, with an error in a change of 4.1% among films, against a bar of 3.5% and 19% for predicting no change", "least_change_taken_as_resolved": "7%"}, "dielectric constant κ": {"bar": "missed, with an error in a change of 37% (45% among films), against a bar of 15% and 90% for predicting no change", "least_change_taken_as_resolved": "57%"}, "Tauc gap": {"bar": "missed, with an error in a change of 23%, against a bar of 9% and 39% for predicting no change", "least_change_taken_as_resolved": "26%"}, "mean bond length": {"bar": "missed, with an error in a change of 2.7% among films, against a bar of 2% and 22% for predicting no change", "least_change_taken_as_resolved": "4%"}, "mean coordination number": {"bar": "missed, with an error in a change of 13% (15% among films), against a bar of 10% and 69% for predicting no change", "least_change_taken_as_resolved": "17%"}}}, "atoms_in_the_cell": {"Al": 12, "Hf": 20, "La": 4, "O": 64}, "density_g_per_cm3": 7.363, "youngs_modulus_gpa": 126.627, "mean_coordination": 5.833, "mean_bond_length_angstrom": 2.085, "formation_energy_ev_per_atom": -3.591, "static_dielectric_constant": 15.84, "refractive_index": 1.968, "tauc_gap_ev": 5.747, "bulk_modulus_gpa": 98.248, "shear_modulus_gpa": 49.264, "electronic_dielectric_constant": 3.779, "hse06_gap_between_levels_at_gamma_ev": 5.589, "failures": [], "structure_from_the_learned_potential": {"cubic_cell_side_angstrom": 10.748, "positions_angstrom": {"Al": [[3.935, 5.046, 4.717], [9.301, 5.988, 5.028], [9.304, 8.805, 1.996], [0.169, 0.118, 3.632], [7.353, 2.58, 1.373], [1.495, 4.264, 0.69], [9.751, 3.163, 10.356], [6.932, 4.977, 3.945], [3.352, 0.282, 9.355], [9.274, 1.993, 7.916], [7.979, 10.072, 4.579], [9.12, 7.664, 10.23]], "Hf": [[1.167, 0.564, 0.768], [3.484, 6.047, 10.318], [5.095, 10.157, 6.592], [8.754, 10.719, 10.418], [8.518, 2.521, 4.385], [6.585, 5.176, 9.916], [3.594, 7.277, 7.373], [0.388, 8.688, 5.666], [5.929, 8.679, 9.498], [5.356, 7.036, 2.279], [6.287, 1.694, 9.066], [0.941, 8.634, 8.886], [1.443, 6.52, 2.786], [7.697, 4.305, 6.927], [6.465, 10.044, 1.719], [9.183, 5.545, 1.932], [7.57, 7.644, 6.938], [4.0, 2.304, 0.848], [5.343, 2.09, 3.984], [1.318, 0.941, 6.828]], "La": [[3.799, 3.288, 7.398], [0.485, 5.199, 8.001], [3.277, 9.582, 3.654], [1.704, 2.939, 3.741]], "O": [[10.173, 6.577, 3.62], [7.48, 6.048, 5.47], [8.16, 6.115, 10.704], [7.059, 9.466, 5.936], [1.737, 2.482, 1.098], [0.372, 9.817, 7.354], [2.852, 5.329, 8.509], [7.303, 0.934, 4.235], [5.479, 8.457, 0.669], [4.562, 9.894, 8.7], [1.882, 6.103, 0.781], [8.799, 3.459, 8.841], [3.906, 2.903, 2.74], [1.734, 0.498, 2.738], [10.153, 9.314, 10.079], [6.207, 3.04, 0.106], [8.808, 4.517, 3.865], [8.653, 2.385, 6.363], [6.714, 3.619, 5.269], [8.742, 3.656, 0.985], [5.383, 0.992, 2.099], [0.189, 1.896, 8.118], [3.265, 0.448, 0.492], [1.465, 7.427, 7.034], [3.082, 0.798, 7.578], [6.892, 3.197, 2.937], [4.602, 0.447, 4.893], [3.392, 7.329, 2.51], [5.609, 8.143, 7.368], [3.241, 4.067, 0.055], [10.418, 7.032, 9.129], [7.478, 5.923, 8.095], [9.634, 4.865, 6.372], [4.114, 3.317, 5.12], [10.176, 1.456, 10.692], [9.977, 7.338, 1.253], [5.25, 5.56, 3.736], [1.347, 8.24, 3.947], [5.484, 8.921, 3.127], [4.315, 1.845, 9.496], [10.441, 10.151, 1.973], [4.079, 5.722, 6.296], [3.562, 8.877, 6.055], [8.112, 8.972, 0.638], [5.222, 6.624, 9.239], [5.773, 1.22, 7.26], [7.96, 9.264, 3.034], [7.864, 8.397, 8.856], [1.682, 10.423, 9.657], [2.326, 5.266, 4.05], [6.511, 10.639, 10.258], [7.943, 0.923, 1.329], [5.261, 5.679, 0.711], [1.699, 2.784, 6.105], [9.73, 9.978, 4.726], [6.175, 3.709, 8.322], [0.338, 4.214, 10.133], [1.316, 10.635, 5.084], [8.221, 0.851, 8.693], [10.256, 1.789, 3.792], [2.794, 7.809, 9.308], [7.372, 6.183, 2.606], [9.458, 7.572, 6.058], [0.454, 4.649, 2.17]]}}, "structure_relaxed_by_dft": {"cubic_cell_side_angstrom": 10.727, "positions_angstrom": {"Al": [[3.928, 5.04, 4.718], [9.275, 5.987, 5.025], [9.294, 8.779, 2.008], [0.175, 0.123, 3.63], [7.342, 2.575, 1.361], [1.493, 4.245, 0.677], [9.727, 3.134, 10.334], [6.915, 4.972, 3.931], [3.354, 0.265, 9.345], [9.236, 1.983, 7.884], [7.966, 10.059, 4.571], [9.111, 7.639, 10.225]], "Hf": [[1.147, 0.54, 0.761], [3.476, 6.039, 10.316], [5.094, 10.139, 6.571], [8.73, 10.671, 10.373], [8.5, 2.518, 4.358], [6.572, 5.17, 9.888], [3.619, 7.255, 7.385], [0.402, 8.675, 5.655], [5.924, 8.668, 9.484], [5.361, 7.027, 2.277], [6.304, 1.712, 9.049], [0.942, 8.616, 8.864], [1.445, 6.51, 2.778], [7.653, 4.302, 6.903], [6.454, 10.032, 1.713], [9.173, 5.517, 1.93], [7.568, 7.637, 6.932], [3.969, 2.273, 0.852], [5.333, 2.102, 3.978], [1.301, 0.945, 6.832]], "La": [[3.79, 3.262, 7.397], [0.494, 5.195, 7.975], [3.275, 9.579, 3.636], [1.711, 2.932, 3.746]], "O": [[10.16, 6.557, 3.619], [7.458, 6.041, 5.461], [8.153, 6.094, 10.687], [7.06, 9.465, 5.937], [1.74, 2.458, 1.064], [0.351, 9.809, 7.342], [2.856, 5.325, 8.487], [7.284, 0.932, 4.209], [5.478, 8.441, 0.675], [4.532, 9.844, 8.67], [1.859, 6.088, 0.774], [8.704, 3.405, 8.855], [3.897, 2.92, 2.733], [1.739, 0.517, 2.736], [10.157, 9.286, 10.091], [6.221, 3.058, 0.085], [8.79, 4.514, 3.86], [8.622, 2.402, 6.341], [6.681, 3.611, 5.241], [8.747, 3.632, 1.0], [5.371, 1.013, 2.078], [0.169, 1.921, 8.111], [3.251, 0.399, 0.504], [1.472, 7.426, 7.029], [3.065, 0.819, 7.586], [6.882, 3.197, 2.922], [4.592, 0.455, 4.879], [3.388, 7.303, 2.483], [5.617, 8.127, 7.35], [3.239, 4.058, 0.048], [10.393, 7.02, 9.106], [7.457, 5.921, 8.082], [9.601, 4.867, 6.374], [4.096, 3.311, 5.115], [10.146, 1.43, 10.661], [9.965, 7.314, 1.258], [5.235, 5.546, 3.724], [1.34, 8.239, 3.918], [5.478, 8.909, 3.127], [4.333, 1.808, 9.506], [10.431, 10.125, 1.984], [4.108, 5.718, 6.29], [3.564, 8.862, 6.04], [8.098, 8.943, 0.642], [5.191, 6.625, 9.207], [5.746, 1.231, 7.255], [7.946, 9.248, 3.03], [7.87, 8.389, 8.851], [1.672, 10.411, 9.618], [2.314, 5.269, 4.068], [6.496, 10.61, 10.224], [7.922, 0.915, 1.299], [5.26, 5.678, 0.703], [1.685, 2.789, 6.111], [9.715, 9.97, 4.726], [6.128, 3.722, 8.287], [0.328, 4.195, 10.102], [1.32, 10.625, 5.082], [8.201, 0.818, 8.643], [10.241, 1.791, 3.785], [2.781, 7.793, 9.31], [7.363, 6.177, 2.602], [9.449, 7.567, 6.04], [0.468, 4.622, 2.171]]}}, "run_times": ["melt and quench on the learned potential PET-MAD-S 1.6 (with VASP's single points, to correct its pressure), 6 runs (100 to 103 atoms): 4,458 to 4,874 s each on 4 vCPUs (Intel Xeon).", "r²SCAN+rVV10 relaxation in VASP, 6 runs (100 to 103 atoms): 289 to 1,548 s each on 16 vCPUs (AMD EPYC, Intel Xeon).", "r²SCAN response to a field in VASP, 4 runs (100 to 103 atoms): 1,032 to 1,963 s each on 16 vCPUs (AMD EPYC, Intel Xeon).", "r²SCAN+rVV10 force constants in VASP, 4 runs (100 to 103 atoms): 885 to 1,103 s each on 16 vCPUs (AMD EPYC, Intel Xeon).", "r²SCAN+rVV10 elastic constants in VASP, 6 runs (100 to 103 atoms): 1,035 to 1,736 s each on 16 vCPUs (AMD EPYC, Intel Xeon).", "HSE06 levels in VASP, 4 runs (100 to 103 atoms): 265 to 372 s each on 16 vCPUs (AMD EPYC, Intel Xeon).", "r²SCAN optical spectrum in VASP, 4 runs (100 to 103 atoms): 688 to 1,222 s each on 16 vCPUs (AMD EPYC, Intel Xeon)."]}